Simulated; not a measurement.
{"formula": "MgS", "space_group": "R3m", "property": "refractive index and optical absorption", "method": {"name": "r²SCAN by independent particles, moved to HSE06's gap, without excitons, local fields, phonons or spin–orbit coupling", "program": "dft", "known_error": "In our tests on 54 crystals with direct gaps over 1.2 eV, it missed the refractive index measured below the gap by 3% on average, while Abbe numbers were about a quarter too high, and absorption near the edge was often only half the measured."}, "notes": ["The remaining notes are on the crystal's structure and ground state.", "The gap in r²SCAN is typically 20 to 30% too narrow, by our tests."], "structure": {"cell": {"a": 4.022, "c": 48.572}, "sites": [["Mg", "3a", 0, 0, 0], ["Mg", "3a", 0, 0, 0.1332], ["Mg", "3a", 0, 0, 0.2663], ["Mg", "3a", 0, 0, 0.3999], ["Mg", "3a", 0, 0, 0.5331], ["S", "3a", 0, 0, 0.0505], ["S", "3a", 0, 0, 0.1837], ["S", "3a", 0, 0, 0.317], ["S", "3a", 0, 0, 0.4505], ["S", "3a", 0, 0, 0.5836]], "relaxed_in": "r²SCAN", "starting_structure": "a calculated one from the Alexandria database"}, "values": {"refractive_index_at_long_wavelengths": 1.97, "electronic_permittivity": 3.87, "refractive_index_at_589_nm": 2.02, "refractive_index_at_589_nm_by_polarisation": {"across c": 2.02, "along c": 2.03}, "birefringence_at_long_wavelengths": 0.011, "birefringence_at_589_nm": 0.014, "abbe_number": 25, "onset_of_direct_absorption_at_1_per_μm_eV": 4.6, "onset_above_band_gap_eV": 0.07, "onset_of_direct_absorption_at_10_per_μm_eV": 5.57, "direct_absorption_at_589_nm_per_μm": 0, "efficiency_of_an_ideal_solar_cell_0.5_μm_thick_by_direct_absorption_percent": 0.0}, "measured": ["Measured on MgS (rock-salt, Fm-3m): electronic permittivity 5.11.", "Measured on MgS (rock salt, Fm-3m): electronic permittivity 5.1.", "Measured on MgS (Fm-3m): refractive index 2.271 (at 589 nm, 298 K).", "Measured on MgS (Fm-3m): refractive index 2.268 (at 589 nm, 298 K).", "Measured on MgS (B1, Fm-3m): refractive index 2.271 (at 589 nm)."], "ground_state": {"method": "r²SCAN", "program": "dft", "energy_above_hull_meV_per_atom": 24, "magnetic_order": "none"}, "notes_on_the_results": {"notes": ["Every transition is moved up by 0.39 eV, which makes the least direct gap 4.53 eV, as in HSE06. That is also its band gap.", "The transition across r²SCAN's least direct gap, at Γ, is allowed: its Kane energy 2|p|²/m is 3.91 eV, as a mean over polarisations (0.00 across c and 12 along c). Another strong transition lies only 0.09 eV higher, and isn't counted.", "Some polarisation reaches 1 per μm at 4.55 eV, and at 4.63 eV all of them do, a spread of 0.08 eV. By axis, it is first reached at 4.63 eV across c and 4.55 eV along c.", "Up to 12 eV, the mean ε₂, smoothed, has peaks of 9.3 at 7.0 eV and 7.7 at 9.1 eV.", "The onsets share the error of HSE06's gap. In our tests on crystals other than halides to which it gave 4 to 6 eV, HSE06 missed 14 measured band gaps by 0.4 eV on average, nearly always too narrow, and 28 edges of absorption by as much, either way.", "The remaining notes are on the crystal's structure and ground state.", "The crystal lies 24 meV per atom above another structure of this formula, a measured one (COD 9008672) in space group Fm-3m."]}, "run_times": {"this_property": ["HSE06 single point with band energies (10 atoms, 25 k-points, bands at 3 k-points): 13 s on 16 vCPUs (AMD EPYC).", "r²SCAN single point with independent-particle optics, 2 runs (10 atoms, 100 k-points): 12 s (1 k-point for the optics, 23 empty bands) and 97 s (43 empty bands) on 4 vCPUs (AMD EPYC).", "Together these used 11 vCPU-minutes."]}}